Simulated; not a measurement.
{"formula": "Y5Pt2Ag", "space_group": "I4/mcm", "property": "Bader charges", "method": {"name": "r²SCAN, with Bader's analysis of the density", "program": "our DFT code", "known_error": "In our tests on over 100 crystals, our DFT code's and VASP's mean charges of an element differed by 0.01 e in the median, and by about 0.3 e at most, in perchlorates, where our DFT code's match a calculation with all the electrons."}, "notes": ["Sites are numbered by element in the order of the structure's list, and are given only where an element's atoms differ by 0.05 e or more.", "A Bader charge is not an oxidation state: in a salt it's usually smaller, and in an alloy it also counts how the atoms share the space.", "Our own script averages the atoms' charges, and gives any maximum of the density on a bond between two like atoms of a non-metal or metalloid to those atoms.", "Electrons between the atoms, as in an electride, count as an atom's unless the density has a maximum there.", "The values leave out spin–orbit coupling."], "caution": "The crystal's structure or ground state is in some doubt; see the notes after the results.", "values": {"mean_charges_e": {"Y": 1.46, "Pt": -2.52, "Ag": -2.15}, "charges_of_unlike_sites_e": {"Y1": 1.51, "Y2": 1.44}, "mean_basin_volumes_Å3": {"Y": 18.8, "Pt": 34.2, "Ag": 39.3}, "electrons_outside_the_atoms_per_formula_unit": 0.1}, "structure": {"cell": {"a": 7.837, "c": 13.206}, "sites": [["Y", "4c", 0, 0, 0], ["Y", "16l", 0.1599, 0.6599, 0.1386], ["Pt", "8h", 0.3624, 0.8624, 0], ["Ag", "4a", 0, 0, 0.25]], "relaxed_in": "r²SCAN", "starting_structure": "a calculated one from the Alexandria database"}, "ground_state": {"method": "r²SCAN", "program": "our DFT code", "energy_above_hull_meV_per_atom": 26, "magnetic_order": "ferromagnetic"}, "notes_on_the_results": {"notes": ["The density has maxima away from the nuclei, whose 0.10 electrons per formula unit belong to no atom.", "The remaining notes are on the crystal's structure and ground state.", "DFT often gives a metal weak moments that the real one lacks, so this one's may not be real."]}, "run_times": {"this_property": ["Our DFT code, r²SCAN single point with Bader charges (16 atoms, 245 k-points, spin-polarised): 33 s on 16 vCPUs (AMD EPYC)."]}}